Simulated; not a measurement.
{"formula": "K2HgCl2F2", "space_group": "Pbam", "property": "spin–orbit splittings at the band edges", "method": {"name": "r²SCAN with spin–orbit coupling", "program": "dft", "known_error": "In our tests on 11 semiconductors with no atom heavier than tellurium, r²SCAN's split-off energies were typically 5% under the measured ones (in Carrier and Wei, arXiv:cond-mat/0403409), while its gaps are usually too narrow, and its spin splittings have had only one test against measurement (Sakano et al., arXiv:1205.3005)."}, "notes": ["The bands, and so the gap, were made self-consistent with spin–orbit coupling, with no atom moved.", "The crystal has an inversion, which with time reversal keeps every level twofold, so no band's spins are split.", "The remaining notes are on the crystal's structure and ground state.", "The gap of a halide in r²SCAN is typically 25 to 35% too narrow, by our tests."], "caution": "The crystal's structure or ground state is in some doubt; see the notes after the results.", "values": {"r²SCAN_gap_without_the_coupling_eV": 3.06, "r²SCAN_gap_with_the_coupling_eV": 3.02, "valence_top_at": "Γ", "conduction_bottom_at": "Γ", "valence_spin_splitting_meV": 0, "valence_spin_splitting_coefficient_α_eV_Å": 0, "conduction_spin_splitting_meV": 0, "conduction_spin_splitting_coefficient_α_eV_Å": 0}, "structure": {"cell": {"a": 7.023, "b": 11.944, "c": 3.78}, "sites": [["K", "4g", 0.1202, 0.2915, 0], ["Hg", "2b", 0, 0, 0.5], ["Cl", "4g", 0.2448, 0.5445, 0], ["F", "4h", 0.0995, 0.8118, 0.5]], "relaxed_in": "r²SCAN", "starting_structure": "a calculated one, made by putting other elements into a structure from the Materials Project or the Crystallography Open Database and relaxing it with the learned potential PET-OMat"}, "ground_state": {"method": "r²SCAN", "program": "dft", "energy_above_hull_meV_per_atom": 6, "magnetic_order": "none"}, "notes_on_the_results": {"notes": ["Without the coupling, neither edge is a threefold level that lies clear of the other bands, so no split-off energy is given.", "The remaining notes are on the crystal's structure and ground state.", "The crystal lies 6 meV per atom above another structure of this formula, one from Alexandria in space group I4/mmm."]}, "run_times": {"this_property": ["r²SCAN+SOC single point with band energies (14 atoms, 30 k-points, with a search for the band edges over many further k-points): 8 s on 16 vCPUs (AMD EPYC)."]}}